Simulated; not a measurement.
{"formula": "Mn15O28", "space_group": "P-1", "property": "magnetic ground state among collinear orders", "method": {"name": "r²SCAN+U (U = 1.7 eV on Mn)", "program": "dft", "known_error": "On oxides and halides with a U in our tests, it told rightly whether a magnet has a net moment or is an antiferromagnet in 158 of 184, missed measured ordered moments by 0.3 μB on average, and gave an order to 10 of 11 that really have none. Its competing phases and elements may have used any of our builds. Put on one zero, their energies agreed within 0.13 meV per atom in nine of ten, but about one magnetic run in fifty ended in another state."}, "notes": ["The moments are spins alone, and a site's is that within a sphere whose radius is about 0.4 of its atom's shortest bond.", "A label such as Mn1 counts that element's sites, in the structure's order.", "In our tests on oxides, the gap in r²SCAN with a U missed measured ones by 0.5 eV on average, and was about as often too wide as too narrow."], "caution": "Some of these results are doubtful; see the notes after them.", "structure": {"cell": {"a": 7.769, "b": 8.211, "c": 8.754, "alpha": 103.44, "beta": 105.72, "gamma": 104.28}, "sites": [["Mn", "1a", 0, 0, 0], ["Mn", "1c", 0, 0.5, 0], ["Mn", "1f", 0.5, 0, 0.5], ["Mn", "2i", 0.0739, 0.7193, 0.7891], ["Mn", "2i", 0.1433, 0.4295, 0.5671], ["Mn", "2i", 0.2157, 0.1443, 0.351], ["Mn", "2i", 0.2986, 0.8636, 0.1464], ["Mn", "2i", 0.3661, 0.5775, 0.9309], ["Mn", "2i", 0.424, 0.286, 0.7088], ["O", "2i", 0.0365, 0.7484, 1.0048], ["O", "2i", 0.0451, 0.9401, 0.7931], ["O", "2i", 0.0956, 0.4933, 0.8123], ["O", "2i", 0.114, 0.6579, 0.5877], ["O", "2i", 0.1727, 0.2007, 0.5584], ["O", "2i", 0.1857, 0.3597, 0.3338], ["O", "2i", 0.246, 0.9157, 0.3498], ["O", "2i", 0.2619, 0.0792, 0.1443], ["O", "2i", 0.3131, 0.6287, 0.1385], ["O", "2i", 0.339, 0.8025, 0.9365], ["O", "2i", 0.3814, 0.345, 0.9216], ["O", "2i", 0.3998, 0.515, 0.723], ["O", "2i", 0.4488, 0.0579, 0.7053], ["O", "2i", 0.4739, 0.2278, 0.5037]], "relaxed_in": "r²SCAN+U (U = 1.7 eV on Mn)", "starting_structure": "a guess, made by putting other elements into another crystal's structure, and relaxing or resizing it with learned potentials"}, "values": {"magnetic_order": "ferromagnetic", "kind_of_order_is_decided_in_this_method": true, "net_moment_μB_per_formula_unit": 49.0, "magnetisation_T": 1.16, "site_moments_μB": {"Mn1": 3.31, "Mn2": 3.63, "Mn3": 2.72, "Mn4": 2.65, "Mn5": 3.32, "Mn6": 2.7, "Mn7": 2.67, "Mn8": 2.69, "Mn9": 2.76, "O2": -0.06, "O4": -0.04, "O5": -0.05, "O7": -0.05, "O8": -0.05, "O10": -0.04, "O11": -0.05, "O12": -0.06, "O13": -0.05, "O14": -0.08}, "list_of_orders": [{"order": "parallel spins", "energy_meV_per_magnetic_atom": 0}, {"order": "spins opposed in none of the Mn8–Mn8 pairs at 2.84 Å, none of the Mn5–Mn9 pairs at 2.86 Å, all of the Mn3–Mn7 pairs at 2.86 Å, none of the Mn1–Mn6 pairs at 2.86 Å, none of the Mn2–Mn4 pairs at 2.93 Å, none of the Mn1–Mn2 pairs at 4.11 Å, none of the Mn2–Mn9 pairs at 4.18 Å and none of the Mn2–Mn5 pairs at 4.19 Å", "energy_meV_per_magnetic_atom": 5.5}, {"order": "spins opposed in all of the Mn8–Mn8 pairs at 2.84 Å, all of the Mn5–Mn9 pairs at 2.86 Å, none of the Mn3–Mn7 pairs at 2.86 Å, all of the Mn1–Mn6 pairs at 2.86 Å, none of the Mn2–Mn4 pairs at 2.93 Å, none of the Mn1–Mn2 pairs at 4.11 Å, none of the Mn2–Mn9 pairs at 4.18 Å and none of the Mn2–Mn5 pairs at 4.19 Å", "energy_meV_per_magnetic_atom": 5.7}, {"order": "spins opposed in none of the Mn8–Mn8 pairs at 2.84 Å, none of the Mn5–Mn9 pairs at 2.86 Å, none of the Mn3–Mn7 pairs at 2.86 Å, none of the Mn1–Mn6 pairs at 2.86 Å, all of the Mn2–Mn4 pairs at 2.93 Å, all of the Mn1–Mn2 pairs at 4.11 Å, all of the Mn2–Mn9 pairs at 4.18 Å and all of the Mn2–Mn5 pairs at 4.19 Å", "energy_meV_per_magnetic_atom": 32}]}, "ground_state": {"method": "r²SCAN+U", "program": "dft", "energy_above_hull_meV_per_atom": 65}, "notes_on_the_results": {"notes": ["By their coarse meshes of k-points, the list's energies can be several meV off.", "The pairs that O bridges at over 140° are Mn–O–Mn at 4.11 Å (165°) and 4.18 Å (167 to 168°).", "This is the lowest state found from 49 collinear starts. The list's distances and energies, per Mn, are from rougher runs with fewer k-points, on the structure relaxed from parallel spins. With the two compared states relaxed and with the full k-points, the best other state (spins opposed in all of the Mn8–Mn8 pairs at 2.84 Å, all of Mn5–Mn9 at 2.86 Å, none of Mn3–Mn7 at 2.86 Å, all of Mn1–Mn6 at 2.86 Å, none of Mn2–Mn4 at 2.93 Å, none of Mn1–Mn2 at 4.11 Å, none of Mn2–Mn9 at 4.18 Å and none of Mn2–Mn5 at 4.19 Å) lies 4.8 meV per Mn higher. The list leaves out further states, from +11.8 up.", "The electrons with a U may settle in several states, and this is the lowest that a search found in this cell."]}}